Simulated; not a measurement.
{"formula": "Ba6Lu2W3O18", "space_group": "R-3m", "property": "large polarons", "method": {"name": "r²SCAN, by Fröhlich's model and Feynman's solution of it, from the band masses, the Born charges and the vibrations at Γ", "program": "dft", "known_error": "In our tests on six simple semiconductors and halides, the electrons' coupling lay within 20% of the value that follows from measurements in five (listed by Devreese, arXiv:cond-mat/0004497) and was half of it in CuCl (whose measured phonon we took from memory), and holes, edges of d or f bands and compounds of Pb, Bi or Po weren't tested."}, "notes": ["Spin–orbit coupling is left out. Where an edge is made of the levels of W, other than s levels, it can change that carrier's mass severalfold, and the other values change with the mass.", "r²SCAN puts lutetium's filled 4f level too high, which may make the holes too heavy. In our tests on 66 wide-gap oxides of Lu, their conductivity mass in r²SCAN was typically 1.5 times that on HSE06's bands, and in 20 it was over twice that.", "Masses are in electron masses, at the polar phonons' energy from each band edge, and α is the Fröhlich coupling. The model leaves out short-range forces, which can trap a carrier whatever its α.", "Here k is in the reciprocal vectors of the cell that is given.", "The remaining notes are on the crystal's structure and ground state.", "In a wide-gap oxide of Ti, V, Nb, Ta, Mo or W, the gap in r²SCAN is typically 0 to 15% below the measured edge of absorption, by our tests.", "With spin–orbit coupling a gap in r²SCAN is usually too narrow, so it needn't be nearer the real one than the gap without."], "values": {"electron_frohlich_coupling": 5.71, "electron_polaron_binding_meV": null, "electron_polaron_mass_m_e": null, "hole_frohlich_coupling": null, "hole_polaron_binding_meV": null, "hole_polaron_mass_m_e": null, "mean_longitudinal_polar_phonon_meV": 59}, "structure": {"cell": {"a": 5.856, "c": 42.671}, "sites": [["Ba", "6c", 0, 0, 0.0876], ["Ba", "6c", 0, 0, 0.1875], ["Ba", "6c", 0, 0, 0.3636], ["Lu", "6c", 0, 0, 0.2753], ["W", "3a", 0, 0, 0], ["W", "6c", 0, 0, 0.4486], ["O", "18h", 0.155, 0.845, 0.418], ["O", "18h", 0.1559, 0.8441, 0.9742], ["O", "18h", 0.1582, 0.8418, 0.5304]], "relaxed_in": "r²SCAN", "starting_structure": "a calculated one from the Materials Project"}, "ground_state": {"method": "r²SCAN", "program": "dft", "energy_above_hull_meV_per_atom": 0, "magnetic_order": "none"}, "notes_on_the_results": {"notes": ["ε∞ is 4.42 and ε₀ is 29.9, and 1/ε∞ − 1/ε₀, as a mean over directions, is 0.192. The longitudinal polar modes that screen most lie between 25 and 94 meV. One mean stands for them only roughly.", "Electrons, at the zone-boundary point k = (0.5, 0, 0.5): the conductivity mass is 1.8, and α uses ⟨√m⟩² = 3.5. Summed over the polar modes, α is 5.71, and with a mean phonon of 58 meV the length √(ħ/2mω) is 4.3 Å. The polaron is bound by 370 meV, and its mass is 38. With the band's anisotropy, the coupling adds to the polaron's mass, to first order, as α = 9.69 would in a round band. By direction and band, the masses run from about 0.66 to 75 or more, so one mass stands for them only roughly. The polaron's binding and mass count as no value, since so strongly coupled a carrier may well trap itself and hop, which a large polaron's model doesn't describe. The conductivity mass and the polaron's mass are unsure, since they depend on how the band is interpolated and averaged between the calculated directions. Another valley at Γ, 0.06 eV further from the gap, is left out.", "Holes, at Γ: the conductivity mass is 4.0, and α uses ⟨√m⟩² = 2.9, over 3 bands. Summed over the polar modes, α is 5.15, and with a mean phonon of 59 meV the length √(ħ/2mω) is 4.8 Å. The polaron is bound by 327 meV, and its mass is 20. With the band's anisotropy, the coupling adds to the polaron's mass, to first order, as α = 5.82 would in a round band. The bands' mixing, which is left out, would make the polaron heavier. By direction and band, the masses run from about 0.59 to 19 or more, so one mass stands for them only roughly. The polaron's mass is unsure, since at so strong a coupling it rises steeply with any error in α, and the carrier may trap itself. None of these numbers for the holes counts as a value, since in some directions their band turns back short of the energy at which its mass is fitted, so that the fitted masses jump from one direction to the next, and since in r²SCAN another valley at a point near k = (0.22, 0.03, 0.98), or a flat stretch of the band, lies within 0.05 eV of their edge, and the model leaves that out.", "Each band within 0.12 eV of an edge is calculated out to 0.4 Å⁻¹ from it, and interpolated smoothly between the calculated directions. The conductivity mass is from the carriers' mean squared speed in those bands, by Boltzmann's weights. Their kT is set to two fifths of the phonons' energy, so that a parabolic band's current would be carried at that energy.", "For the coupling and the range of masses, a band is taken as a parabola in each direction, which understates α and the polaron's mass where it flattens further out. Where it doesn't reach the phonons' energy, the parabola is fitted where it comes nearest to that, and is rough. In the coupling, a split-off band counts by its Boltzmann factor at 300 K, or is left out if it's over 0.04 eV away and flat in some direction. A polaron's mass is the conductivity mass times the factor that Feynman's whole solution gives for the ellipsoid that best fits its band."]}, "run_times": {"this_property": ["r²SCAN DFPT Γ-point phonons, permittivity and Born charges with their ground state (29 atoms, 25 k-points, further k-points of its own for the field's response): 89 s on 16 vCPUs (AMD EPYC).", "r²SCAN single point with band energies, 2 runs (29 atoms, 25 k-points): 19 s (bands at 98 k-points) and 19 s (bands at 56 k-points) on 16 vCPUs (Intel Xeon).", "r²SCAN single point with band energies, 5 runs (29 atoms, 25 k-points): from 17 s (bands at 1 k-point) to 25 s (bands at 12 k-points) on 4 vCPUs (Intel Xeon), summing to 1.8 min.", "Together these used 41 vCPU-minutes."]}}